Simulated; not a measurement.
{"formula": "NiPtIrO6", "space_group": "P-31c", "property": "surface energy and work function", "of": {"face": "(1 0 -1 2)", "termination": "2 O, with 2 O at 0.46 Å and PtIr at 0.72 Å beneath it as cut"}, "method": {"name": "r²SCAN on a slab", "program": "dft", "known_error": "In our r²SCAN tests on four faces of Fe and Ni, work functions were 0.25 to 1.0 eV too low, and Fe's mean surface energy matched measurement; other magnets' are untested."}, "notes": ["The slab was started in the crystal's magnetic order, and no other was tried at the face.", "The surface stress is rough: in our test on one face of a metal, it went from 0.8 to 1.9 N/m with the mesh and the thickness.", "The moments are sizes, for each element's outermost atoms, however deep those lie. Each is within a sphere whose radius is about 0.4 of its atom's shortest bond, so a change in that bond at the face changes the value by that alone.", "The cut breaks 6.4 Ni–O (2.06 Å), 3.2 Ir–O (1.94 Å) and 3.2 Pt–O (1.99 Å) bonds per nm², for the two new faces together.", "The slab's atoms weren't shaken in DFT, so any distortion that orders the orbitals at the face may have been missed. In our tests with a U on six faces whose ions have a choice of orbitals, shaking lowered two surface energies, by 12 and 23%.", "The slab is bare and stoichiometric. A learned potential (PET-OMat) chose its cut and starting positions, from which r²SCAN relaxed it. A reconstruction may have been missed, and no other thickness was tried.", "The values leave out spin–orbit coupling.", "The remaining notes are on the crystal's structure and ground state.", "Without a U, r²SCAN can turn an insulating oxide or halide with moments into a metal.", "The magnetic orders were compared without spin–orbit coupling, which is strong on Ir, and can change which is lowest.", "r²SCAN can give a metal moments that are too large, or that the real one lacks, and can choose the wrong order."], "caution": "Some of these results are doubtful; see the notes after them.", "values": {"surface_energy_J_per_m2": 1.12, "work_function_eV": 6.15, "tensile_surface_stress_averaged_over_directions_N_per_m": 1.5, "outer_atoms_move_out_from_slab_middle_A": {"O": -0.06}, "moment_within_spheres_of_topmost_atoms_μB": {"Ir": 0.25, "Ni": 1.52}, "their_moment_within_spheres_in_the_crystal_μB": {"Ir": 0.9, "Ni": 1.49}}, "structure": {"cell": {"a": 5.076, "c": 8.552}, "sites": [["Ni", "2b", 0, 0, 0], ["Pt", "2c", "1/3", "2/3", 0.25], ["Ir", "2d", "2/3", "1/3", 0.25], ["O", "12i", 0.0077, 0.3507, 0.6261]], "relaxed_in": "r²SCAN", "starting_structure": "a calculated one from the Alexandria database", "slab": {"atoms": 72, "thickness_A": 12.3, "surface_cell": {"a": 5.08, "b": 12.27, "gamma": 90.0}}}, "ground_state": {"method": "r²SCAN", "program": "dft", "energy_above_hull_meV_per_atom": 121, "magnetic_order": "ferrimagnetic", "kind_of_order_is_decided_in_this_method": false}, "notes_on_the_results": {"notes": ["In r²SCAN+U (U = 2.4 eV on Ni) the crystal is a metal. Here it's relaxed and cut without the U, which our slabs keep only for closed shells, or for magnets with a clear gap. The slab's d or f electrons may still have settled in other orbitals than the crystal's, which isn't checked directly.", "Another cut of this face gives 1.23 J/m².", "The remaining notes are on the crystal's structure and ground state.", "The magnetic order is undecided, since the lowest states are too close to rank with confidence.", "The Ni and Ir ions lie on a symmetry axis and, by a rough count from the net moment, may have their d level partly filled, and no run started from a Jahn–Teller distortion that alternates from ion to ion. So r²SCAN could have missed a gap that needs such a distortion, or an order of the orbitals or charges.", "Spin–orbit coupling takes the ground state's density of states at the Fermi level from 0.19 to 0.33 per eV per atom."]}, "run_times": {"this_property": ["The learned potential PET-OMat, first guess at the structure, which DFT may not use (18 atoms): 10 s on 4 vCPUs (AMD EPYC).", "The learned potential PET-OMat, screening and relaxations of candidate slabs, 4 runs: from 1.9 min (at most 96 atoms, 1 face) to 6.8 min (at most 96 atoms, 11 faces) on 16 vCPUs (AMD EPYC), summing to 16 min.", "r²SCAN relaxation in a fixed cell, 5 runs (spin-polarised, cell with vacuum): from 2.3 min (36 atoms, 64 k-points, 6 steps) to 5.7 min (72 atoms, 24 k-points, 8 steps) on 16 vCPUs, summing to 17 min.", "r²SCAN single point, 9 runs (spin-polarised): from 40 s (18 atoms, 968 k-points) to 11 min (72 atoms, 55 k-points, cell with vacuum) on 16 vCPUs, summing to 33 min.", "Together these used 18 vCPU-hours.", "These runs were for 5 cuts of its faces together."]}}